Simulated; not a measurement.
{"formula": "V4O3F9", "space_group": "C2", "property": "surface energy and band edges", "of": {"face": "(1 0 0)", "terminations": ["half a plane of F, with 2 V at 1.22 Å beneath it as cut", "half a plane of F, with 2 V at 1.22 Å beneath it as cut"]}, "method": {"name": "r²SCAN+U (U = 1 eV on V) on a slab", "program": "dft"}, "notes": ["The cut leaves half of one plane on each side, and a face that ends in a whole plane can have very different values.", "The cut breaks 13.3 V–F (1.96 to 2.03 Å) bonds per nm², for the two new faces together.", "The slab's two sides end in the same planes, but their atoms may lie differently, so its energy and stress are their means, and any pair of numbers has one for each.", "In the slab, the orbitals that have a U started from the crystal's own filling. The free atoms were slightly shaken. The outer ions' other fillings weren't searched, and one may lie lower.", "The slab is bare and stoichiometric. A learned potential (PET-OMat) chose its cut and starting positions, from which r²SCAN+U relaxed it, with its middle held.", "The remaining notes are on the crystal's structure and ground state.", "In our tests on five chlorides and bromides, the gap in r²SCAN with a U was up to 1.5 eV too narrow. We have tested no fluoride, whose gap may be several eV too narrow.", "r²SCAN+U can choose the wrong magnetic order, or give one to a crystal that really has none.", "A U can give moments to a compound with one d electron that really has none, as it does the metal SrVO₃, and VO₂, whose ions really pair."], "caution": "Some of these results are doubtful; see the notes after them.", "values": {"mean_surface_energy_J_per_m2": null, "ionisation_energy_eV": null, "electron_affinity_eV": null}, "structure": {"cell": {"a": 9.252, "b": 5.111, "c": 8.854, "beta": 108.22}, "sites": [["V", "4c", 0.1126, 0, 0.879], ["V", "4c", 0.1191, 0.4568, 0.3708], ["O", "2a", 0, 0.0741, 0], ["O", "4c", 0.0108, 0.2037, 0.2959], ["F", "2b", 0, 0.5856, 0.5], ["F", "4c", 0.0035, 0.6882, 0.201], ["F", "4c", 0.2388, 0.8999, 0.7473], ["F", "4c", 0.2434, 0.7855, 0.4485], ["F", "4c", 0.2465, 0.2929, 0.9499]], "relaxed_in": "r²SCAN+U (U = 1 eV on V)", "starting_structure": "a calculated one from the Materials Project", "slab": {"atoms": 96, "thickness_A": 13.2, "surface_cell": {"a": 5.11, "b": 17.71, "gamma": 90.0}}}, "ground_state": {"method": "r²SCAN+U", "program": "dft", "energy_above_hull_meV_per_atom": 5, "magnetic_order": "antiferromagnetic"}, "notes_on_the_results": {"notes": ["The slab, or the cell that it's set against, may not have kept the crystal's state of spins and orbitals, since the slab has under a quarter of that cell's gap. So its figures are unreliable, and none is given as a value."], "on_the_method": {"known_error": "None applies, since it gives no value."}}, "run_times": {"this_property": ["The learned potential PET-OMat, first guess at the structure, which DFT may not use (32 atoms): 8 s on 4 vCPUs (Intel Xeon).", "The learned potential PET-OMat, screening and relaxations of candidate slabs, 5 runs: from 98 s (at most 96 atoms, 1 face) to 6.2 min (at most 96 atoms, 9 faces) on 16 vCPUs (Intel Xeon), summing to 20 min.", "r²SCAN+U single point, 17 runs (spin-polarised): from 27 s (64 atoms, 8 k-points, cell with vacuum) to 51 min (160 atoms, 12 k-points, cell with vacuum) on 16 vCPUs, summing to 2.6 h.", "r²SCAN+U single point, 3 runs (spin-polarised, cell with vacuum): from 23 min (96 atoms, 77 k-points) to 62 min (160 atoms, 42 k-points) on 32 vCPUs (Intel Xeon), summing to 2.0 h.", "r²SCAN+U relaxation in a fixed cell, 12 runs (spin-polarised): from 4.7 min (32 atoms, 96 k-points, 10 steps) to 29 min (96 atoms, 10 k-points, cell with vacuum, 15 steps) on 16 vCPUs (Intel Xeon), summing to 3.1 h.", "r²SCAN+U single point with band energies, 2 runs (spin-polarised): 31 s (32 atoms, 64 k-points, bands at 1 k-point) and 9.0 min (96 atoms, 24 k-points, bands at 22 k-points, cell with vacuum) on 16 vCPUs (Intel Xeon).", "r²SCAN+U single point with band energies (32 atoms, 16 k-points, bands at 1 k-point, spin-polarised): 42 s on 4 vCPUs (Intel Xeon).", "HSE06 single point with band energies (32 atoms, 16 k-points, bands at 4 k-points, spin-polarised): 1.7 min on 16 vCPUs (Intel Xeon).", "HSE06 single point, with its SCF unconverged (64 atoms, 8 k-points, spin-polarised, cell with vacuum): 13 min on 16 vCPUs (AMD EPYC).", "HSE06 single point, unfinished (64 atoms, 8 k-points, spin-polarised, cell with vacuum): 20 h on 16 vCPUs (Intel Xeon).", "Together these used 488 vCPU-hours.", "These runs were for 7 cuts of its faces together."]}}